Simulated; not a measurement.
{"formula": "PbUV2O9", "space_group": "P2_1/c", "property": "refractive index and optical absorption", "method": {"name": "r²SCAN by independent particles, moved to HSE06's gap, without excitons, local fields, phonons or spin–orbit coupling", "program": "dft", "known_error": "In our tests on 54 crystals with direct gaps over 1.2 eV, it missed the refractive index measured below the gap by 3% on average, while Abbe numbers were about a quarter too high, and absorption near the edge was often only half the measured."}, "notes": ["The onsets share the error of HSE06's gap.", "Coordinates of k are in the reciprocal axes of the conventional cell.", "The remaining notes are on the crystal's structure and ground state.", "Where empty 5f levels set the gap, that in r²SCAN can be far narrower than a hybrid functional's, and we haven't tested it against measurement.", "With spin–orbit coupling a gap in r²SCAN is usually too narrow, so it needn't be nearer the real one than the gap without."], "caution": "Some of these results are doubtful; see the notes after them.", "values": {"refractive_index_at_long_wavelengths": 2.08, "electronic_permittivity": 4.32, "refractive_index_at_589_nm": 2.15, "refractive_index_at_589_nm_by_polarisation": {"nearly perpendicular to the ab plane": 2.12, "along b": 2.13, "at 9° from a": 2.19}, "birefringence_at_long_wavelengths": 0.055, "birefringence_at_589_nm": 0.067, "abbe_number": 22, "onset_of_direct_absorption_at_1_per_μm_eV": 4.04, "onset_above_band_gap_eV": 0.09, "onset_of_direct_absorption_at_10_per_μm_eV": 4.33, "direct_absorption_at_589_nm_per_μm": 0, "efficiency_of_an_ideal_solar_cell_0.5_μm_thick_by_direct_absorption_percent": 0.0}, "structure": {"cell": {"a": 6.934, "b": 9.677, "c": 13.418, "beta": 118.65}, "sites": [["Pb", "4e", 0.1588, 0.1869, 0.4657], ["U", "4e", 0.2721, 0.5044, 0.7289], ["V", "4e", 0.2361, 0.5384, 0.3301], ["V", "4e", 0.3156, 0.7258, 0.0351], ["O", "4e", 0.0045, 0.6131, 0.229], ["O", "4e", 0.1188, 0.096, 0.8602], ["O", "4e", 0.1337, 0.6032, 0.9673], ["O", "4e", 0.1733, 0.1184, 0.114], ["O", "4e", 0.2095, 0.6954, 0.6123], ["O", "4e", 0.3621, 0.6447, 0.4527], ["O", "4e", 0.3837, 0.6251, 0.8439], ["O", "4e", 0.4096, 0.0058, 0.7792], ["O", "4e", 0.4348, 0.1552, 0.3755]], "relaxed_in": "r²SCAN", "starting_structure": "a calculated one from the Materials Project"}, "ground_state": {"method": "r²SCAN", "program": "dft", "energy_above_hull_meV_per_atom": 0, "magnetic_order": "none"}, "notes_on_the_results": {"notes": ["Every transition is moved up by 1.47 eV, which makes the least direct gap 3.96 eV, as in HSE06. That is also its band gap, to within 0.02 eV.", "The transition across r²SCAN's least direct gap, at a point near k = (0.39, 0, −0.26), is weak: its Kane energy 2|p|²/m is 0.01 eV, as a mean over polarisations. That is summed over the 4 transitions within about 0.03 eV of the lowest. The first transition at that point whose mean Kane energy is 1 eV or more lies 1.79 eV higher.", "The polarisations' onsets lie close together: their spread, from where one reaches 1 per μm to where all do, is 0.05 eV.", "Up to 11 eV, the mean ε₂, smoothed by 0.1 eV, has peaks of 5.1 at 6.1 eV and 6.3 at 8.8 eV.", "With an empty 5f shell, the real absorption can begin far under HSE06's gap. UO₃'s begins about 1 eV under it (Wei et al., Chem. Sci. 16, 6744, 2025), and uranyl salts absorb from 2.5 eV (Skrodzki et al., Sci. Rep. 8, 11629, 2018), though our HSE06 gives UO₂F₂ a gap of 5.0 eV. If p, d or f levels of Pb and uranium form a band edge, spin–orbit coupling mixes them, which can brighten a weak or forbidden transition, though not one that parity forbids. r²SCAN misplaces the f levels of uranium, so the transitions from or to them are unreliable.", "Spin–orbit coupling, which is left out, narrows the least direct gap by 0.23 eV, and may move the onsets by as much.", "A uranyl group also absorbs light from about 2.5 eV (Skrodzki et al., 2018, Sci. Rep. 8, 11629), by an excitation within the group, which a band gap leaves out.", "The remaining notes are on the crystal's structure and ground state.", "The ground state's band edges weren't searched for again with spin–orbit coupling, so its gap with that may be too wide."]}, "run_times": {"this_property": ["HSE06 single point with band energies (52 atoms, 18 k-points, bands at 7 k-points): 18 min on 32 vCPUs (Intel Xeon).", "r²SCAN single point with independent-particle optics (52 atoms, 24 k-points, 12-point k-mesh for the optics, 468 bands, k·p interpolation between the k-points): 3.0 min on 16 vCPUs (Intel Xeon).", "r²SCAN single point with independent-particle optics (52 atoms, 24 k-points, 1 k-point for the optics, 163 empty bands): 98 s on 16 vCPUs (Intel Xeon).", "Together these used 11 vCPU-hours."]}}